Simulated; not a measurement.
{"formula": "CsRb3K2F6", "space_group": "C2/m", "property": "orbital make-up of the electronic states", "method": {"name": "r²SCAN, with Löwdin's projections of the states", "program": "our DFT code", "known_error": "In our tests on 61 crystals, our DFT code and VASP agreed within 0.05 eV on a centre and 1 point on a share nine times in ten, but another choice of orbitals often changes a share by 10 to 60% of itself, and typically moves a centre by 0.1 eV, or by 0.3 for an early metal's d and 0.7 for a metal's p."}, "notes": ["Our DFT code projects the states on free atoms' orbitals, made orthogonal by Löwdin's method, and our own script averages over energy, so counts and shares are approximate.", "A shell's centre is the mean energy of the middle 80% of its filled states, over all its element's atoms, and its marks are the means around their 10% and 90% points. Its count includes its share of the bonds, so a formally empty shell has one too.", "What a shell has below the lowest energy that is counted, as in the 2s bands of N, O and F, is left out, so its count can be short.", "Energies are from the valence-band top, and states are counted down to −12 eV, or −17 for Cs 5p, Rb 4p and K 3p. A shell may have gaps between its marks, so its centre is a mean and needn't be a level. Weight in a distant band can pull a mark far out, and the centre too.", "The shares of the highest filled and the lowest empty state are means over any states that are degenerate with them. Those within 0.3 eV can differ, since a flatter band nearby can outweigh that state.", "The empty d shell of Cs isn't projected on, so the other atoms' shares take in part of that weight.", "These states are calculated without spin–orbit coupling, which would split Cs 5p and Rb 4p.", "The remaining notes are on the crystal's structure and ground state.", "The gap of a halide in r²SCAN is typically 25 to 35% too narrow, by our tests."], "caution": "Some of these results are doubtful; see the notes after them.", "structure": {"cell": {"a": 6.87, "b": 11.885, "c": 6.86, "beta": 109.59}, "sites": [["Cs", "2a", 0, 0, 0], ["Rb", "2d", 0, 0.5, 0.5], ["Rb", "4h", 0, 0.1644, 0.5], ["K", "4g", 0, 0.333, 0], ["F", "4i", 0.2729, 0, 0.7555], ["F", "8j", 0.2406, 0.3226, 0.7547]], "relaxed_in": "r²SCAN", "starting_structure": "a calculated one from the Alexandria database"}, "values": {"filled_shells": {"Cs 5p": {"electrons_per_atom": 5.9, "centre_eV": -5.05, "lower_mark_eV": -5.1, "upper_mark_eV": -4.1}, "Rb 4p": {"electrons_per_atom": 6.0, "centre_eV": -7.55, "lower_mark_eV": -7.8, "upper_mark_eV": -7.3}, "K 3p": {"electrons_per_atom": 6.0, "centre_eV": -10.12, "lower_mark_eV": -10.2, "upper_mark_eV": -10.1}, "F 2p": {"electrons_per_atom": 5.8, "centre_eV": -0.44, "lower_mark_eV": -0.7, "upper_mark_eV": -0.1}}, "shares_within_0.3_eV_of_the_valence_band_top_percent": {"F 2p": 94, "the rest": 6}, "shares_within_0.3_eV_of_the_conduction_band_bottom_percent": {"F 2p": 1, "the rest": 99}, "shares_of_the_highest_filled_state_percent": {"F 2p": 92, "the rest": 8}, "shares_of_the_lowest_empty_state_percent": {"the rest": 100}}, "ground_state": {"method": "r²SCAN", "program": "our DFT code", "energy_above_hull_meV_per_atom": 15, "magnetic_order": "none"}, "notes_on_the_results": {"notes": ["The highest energy at which Cs 5p holds most of the states is −5.00 eV, and the next band begins 4.10 eV above that. The highest energy at which Rb 4p holds most of the states is −7.25 eV, and the next band begins 2.05 eV above that. The highest energy at which K 3p holds most of the states is −10.05 eV, and the next band begins 2.15 eV above that.", "The rest of the states lies in shells that aren't named, such as most elements' outer s, or in no orbital, as between the atoms. At the conduction-band bottom it is so large that the named shells are a poor description. Most metals' empty p shells aren't projected on, so their neighbours' counts and shares take in part of that weight."]}, "run_times": {"this_property": ["Our DFT code, r²SCAN single point with density of states (12 atoms, 100 k-points, 900-point k-mesh for the density of states): 43 s on 16 vCPUs (Intel Xeon)."]}}